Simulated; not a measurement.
{"title": "P in place of Sb, by its depth in GaSb(110)", "sort": "surface segregation", "process": "epitaxy on GaSb from the vapour, or its doping, pretreatment or contamination", "equation": "P (deep) + Sb (shallow) → P (shallow) + Sb (deep)", "surface": "GaSb(110): unreconstructed, and the face of cleavage rather than the usual one of growth. It is clean.", "series": [{"series": "surface segregation, as the crystal changes (dopant: P; its sublattice: anion sites; face: (110); cover: none)", "what_changes": "the crystal", "here": "GaSb"}, {"series": "surface segregation, as the dopant changes (its sublattice: anion sites; crystal: GaSb; face: (110); cover: none)", "what_changes": "the dopant", "here": "P"}], "method": {"slab": "The slab has 9 atomic layers, and was built at the bulk's r²SCAN+rVV10 lattice constants. Its lowest layer is held, as is the underside's ending of H. The top's reconstruction and cover were chosen, and weren't tested against others. The dopant was relaxed from the lattice's sites. No other form, such as an interstitial, was searched for. For this record DFT relaxed all but the 24 held atoms of the slab's 120 (Ga₅₄Sb₅₃PH₁₂), in a periodic cell of 12.95 by 12.21 Å at 90° (1.58 nm²) that is 32.5 Å high.", "dft": "Plane-wave PAW DFT in our DFT code, with a cutoff of 510 eV (around which the plane waves fade out), a 2×2 mesh of k-points shifted from Γ by 0.5 and 0.5 of a step, Gaussian smearing of 0.02 eV and a dipole correction. Structures were converged on r²SCAN+rVV10's own forces, to 0.03 eV/Å unless a doubt says otherwise, by our optimiser, in which a learned potential only chooses the next point. Each energy is then a single point with a search for lower electronic states, magnetic ones included. The values in HSE06-D3(BJ), rev-vdW-DF2 and RPBE are such single points on r²SCAN+rVV10's structures, and not those methods' own minima or saddles. RPBE has no dispersion term, so can put a state that dispersion binds, as it does a large adsorbed molecule, far too high.", "search": "Each slab was relaxed by DFT from the built lattice, with no search for rebuilt forms, so a lower form may exist."}, "known_errors": ["This sort of step missed our check against measurements. Against 6 measured segregation enthalpies on Si(001) and Ge(001), r²SCAN+rVV10 was off by 0.29 eV on average (53% of their mean size), and too low in 4. On the same structures the error was 0.30 eV (53%) in HSE06-D3(BJ), 0.26 eV (47%) in rev-vdW-DF2, 0.28 eV (51%) in RPBE. Of 9 differences over 0.3 eV between those cases, r²SCAN+rVV10 had the right sign in 8, and was off by 0.39 eV (72%) on average. The references are all one laboratory's, from growth that may not have reached equilibrium, and no compound was checked.", "On our structures, mostly of non-metals, VASP's single points repeated 133 of r²SCAN+rVV10's barriers to 0.008 eV on average (1% of their mean size), and 159 reaction energies to 0.012 eV (1%). A finer k-mesh moved such values by under 0.01 eV on average (under 1%), and by 0.17 eV at most.", "Segregation energies can depend more on the k-mesh than that average, where the dopant gives a carrier. A dopant can also give its carrier to the surface's own states, and its energy then needn't have levelled off by the deep reference's layer.", "Energies are electronic ones, extrapolated to no smearing, with no zero-point, thermal or entropy terms and no spin–orbit coupling. They hold for this slab and coverage, and the slab's size wasn't varied for this case."], "values": [{"quantity": "segregation energy to the top atomic layer", "definition": "The neutral slab's energy with the P atom there, less that with it in the sixth atomic layer, so it's negative where the shallower site is favoured. There is one P atom to 158 Å² of the face, so neither state is the dilute bulk's.", "eV": {"r²SCAN+rVV10": 0.15, "HSE06-D3(BJ)": 0.08, "rev-vdW-DF2": 0.23, "RPBE": 0.21}, "agreement": "The slab's 3 methods with dispersion agree on the sign, and span 0.15 eV, or 100% of r²SCAN+rVV10's value. RPBE, without dispersion, has the same sign as r²SCAN+rVV10."}, {"quantity": "segregation energy to the second atomic layer", "definition": "As for the value before, at this site.", "eV": {"r²SCAN+rVV10": -0.09, "HSE06-D3(BJ)": -0.12, "rev-vdW-DF2": -0.05, "RPBE": -0.05}, "agreement": "The slab's 3 methods with dispersion agree on the sign, and span 0.07 eV. RPBE, without dispersion, has the same sign as r²SCAN+rVV10."}, {"quantity": "segregation energy to the third atomic layer", "definition": "As for the value before, at this site.", "eV": {"r²SCAN+rVV10": 0.05, "HSE06-D3(BJ)": 0.04, "rev-vdW-DF2": 0.07, "RPBE": 0.09}, "agreement": "The slab's 3 methods with dispersion agree on the sign, and span 0.03 eV. RPBE, without dispersion, has the same sign as r²SCAN+rVV10."}, {"quantity": "segregation energy to the fourth atomic layer", "definition": "As for the value before, at this site.", "eV": {"r²SCAN+rVV10": -0.01, "HSE06-D3(BJ)": -0.01, "rev-vdW-DF2": -0.01, "RPBE": -0.01}, "agreement": "The slab's 3 methods with dispersion agree on the sign, and span 0.00 eV."}], "states": {"about": "All of these are r²SCAN+rVV10's, unless a key names another method. An atom's number is its place in the cell, and a bonded neighbour is any atom within about 1.3 times the sum of the covalent radii, which at a saddle can be a mere contact. A slab's gap and edges are those of the whole thin slab at its k-points, surface states and underside included, so they aren't the material's own. Those points omit Γ, so they can overstate even the slab's gap, and serve only to compare states. The dipole is the whole cell's, and is positive where its positive end is on top.", "each": [{"state": "P in the top atomic layer", "formula": "Ga₅₄Sb₅₃PH₁₂", "forms_relaxed_by_dft": 1, "bonded_neighbours_Å": {"P4": "Ga7 2.35, Ga8 2.35, Ga16 2.37"}, "bader_charges_e": {"P4": -0.8}, "gap_eV": {"r²SCAN+rVV10": 1.13, "HSE06-D3(BJ)": 1.47}, "band_edges_from_the_vacuum_eV": {"r²SCAN+rVV10": {"highest_filled": -4.91, "lowest_empty": -3.77}, "HSE06-D3(BJ)": {"highest_filled": -5.03, "lowest_empty": -3.57}}, "dipole_e_Å": 0.01, "positions_Å": "P4 2.16 4.35 24.57; Ga7 0.15 5.48 24.08; Ga8 4.17 5.48 24.08; Ga16 2.16 3.04 22.59"}, {"state": "P in the second atomic layer", "formula": "Ga₅₄Sb₅₃PH₁₂", "forms_relaxed_by_dft": 1, "bonded_neighbours_Å": {"P20": "Ga8 2.35, Ga32 2.42, Ga23 2.43, Ga22 2.43"}, "bader_charges_e": {"P20": -0.88}, "gap_eV": {"r²SCAN+rVV10": 1.14, "HSE06-D3(BJ)": 1.48}, "band_edges_from_the_vacuum_eV": {"r²SCAN+rVV10": {"highest_filled": -4.93, "lowest_empty": -3.79}, "HSE06-D3(BJ)": {"highest_filled": -5.06, "lowest_empty": -3.58}}, "dipole_e_Å": -0.01, "positions_Å": "Ga8 4.32 5.81 23.89; P20 4.32 7.57 22.34; Ga22 2.32 8.95 22.49; Ga23 6.31 8.95 22.49; Ga32 4.32 6.12 20.40"}, {"state": "P in the third atomic layer", "formula": "Ga₅₄Sb₅₃PH₁₂", "forms_relaxed_by_dft": 1, "bonded_neighbours_Å": {"P28": "Ga40 2.42, Ga16 2.43, Ga31 2.43, Ga32 2.43"}, "bader_charges_e": {"P28": -0.86}, "gap_eV": {"r²SCAN+rVV10": 1.18, "HSE06-D3(BJ)": 1.51}, "band_edges_from_the_vacuum_eV": {"r²SCAN+rVV10": {"highest_filled": -4.92, "lowest_empty": -3.75}, "HSE06-D3(BJ)": {"highest_filled": -5.05, "lowest_empty": -3.54}}, "dipole_e_Å": 0.01, "positions_Å": "Ga16 2.16 3.12 22.30; P28 2.16 4.49 20.30; Ga31 0.16 5.89 20.28; Ga32 4.15 5.89 20.28; Ga40 2.16 3.08 18.33"}, {"state": "P in the fourth atomic layer", "formula": "Ga₅₄Sb₅₃PH₁₂", "forms_relaxed_by_dft": 1, "bonded_neighbours_Å": {"P44": "Ga32 2.41, Ga56 2.41, Ga47 2.43, Ga46 2.43"}, "bader_charges_e": {"P44": -0.86}, "gap_eV": {"r²SCAN+rVV10": 1.15, "HSE06-D3(BJ)": 1.49}, "band_edges_from_the_vacuum_eV": {"r²SCAN+rVV10": {"highest_filled": -4.93, "lowest_empty": -3.78}, "HSE06-D3(BJ)": {"highest_filled": -5.06, "lowest_empty": -3.57}}, "dipole_e_Å": 0.01, "positions_Å": "Ga32 4.32 6.13 20.07; P44 4.32 7.54 18.12; Ga46 2.32 8.93 18.15; Ga47 6.31 8.93 18.15; Ga56 4.32 6.13 16.16"}, {"state": "P in the sixth atomic layer", "formula": "Ga₅₄Sb₅₃PH₁₂", "forms_relaxed_by_dft": 1, "bonded_neighbours_Å": {"P68": "Ga80 2.42, Ga56 2.42, Ga71 2.43, Ga70 2.43"}, "bader_charges_e": {"P68": -0.86}, "gap_eV": {"r²SCAN+rVV10": 1.16, "HSE06-D3(BJ)": 1.5}, "band_edges_from_the_vacuum_eV": {"r²SCAN+rVV10": {"highest_filled": -4.93, "lowest_empty": -3.76}, "HSE06-D3(BJ)": {"highest_filled": -5.06, "lowest_empty": -3.56}}, "dipole_e_Å": 0.01, "positions_Å": "Ga56 4.32 6.13 15.79; P68 4.32 7.54 13.82; Ga70 2.32 8.93 13.82; Ga71 6.31 8.93 13.82; Ga80 4.32 6.13 11.86"}]}, "run_times": ["r²SCAN+rVV10 relaxation in our DFT code, with the learned potential PET-MAD choosing the steps, 5 runs (120 atoms): 185 to 408 s each on 16 vCPUs (AMD EPYC, Intel Xeon).", "r²SCAN+rVV10 single point in our DFT code, with a search for lower electronic states, 5 runs (120 atoms): 400 to 576 s each on 16 vCPUs (AMD EPYC 9755, Intel Xeon).", "rev-vdW-DF2 single point in our DFT code, with a search for lower electronic states, 5 runs (120 atoms): 302 to 722 s each on 16 vCPUs (AMD EPYC, Intel Xeon, Intel Xeon Platinum 8488C).", "RPBE single point in our DFT code, with a search for lower electronic states, 5 runs (120 atoms): 276 to 522 s each on 16 vCPUs (AMD EPYC 9755, Intel Xeon, Intel Xeon 6975P-C).", "HSE06-D3(BJ) single point in our DFT code, with a search for lower electronic states, 5 runs (120 atoms): 978 to 1,736 s each on 32 vCPUs (AMD EPYC, AMD EPYC 9755, Intel Xeon)."]}